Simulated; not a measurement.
{"formula": "RbNaBeBr4", "space_group": "P2_1/m", "property": "Bader charges", "method": {"name": "r²SCAN+rVV10, with Bader's analysis of the density", "program": "our DFT code", "known_error": "In our tests on over 100 crystals, our DFT code's and VASP's mean charges of an element differed by 0.01 e in the median, and by about 0.3 e at most, in perchlorates, where our DFT code's match a calculation with all the electrons."}, "notes": ["A Bader charge is not an oxidation state: in a salt it's usually smaller, and in an alloy it also counts how the atoms share the space.", "Our own script averages the atoms' charges, and gives any maximum of the density on a bond between two like atoms of a non-metal or metalloid to those atoms.", "The remaining notes are on the crystal's structure and ground state.", "The gap of a halide in r²SCAN+rVV10 is typically 25 to 35% too narrow, by our tests."], "values": {"mean_charges_e": {"Rb": 0.86, "Na": 0.89, "Be": 1.69, "Br": -0.86}, "mean_basin_volumes_Å3": {"Rb": 28.5, "Na": 10.1, "Be": 2.1, "Br": 40.2}}, "structure": {"cell": {"a": 6.629, "b": 7.158, "c": 9.029, "beta": 109.28}, "sites": [["Rb", "2e", 0.2305, 0.25, 0.43], ["Na", "2e", 0.2765, 0.25, 0.95], ["Be", "2e", 0.7033, 0.25, 0.8159], ["Br", "2e", 0.8855, 0.25, 0.651], ["Br", "2e", 0.9118, 0.25, 0.0577], ["Br", "4f", 0.5076, 0.505, 0.2275]], "relaxed_in": "r²SCAN+rVV10", "starting_structure": "a calculated one from the Alexandria database"}, "ground_state": {"method": "r²SCAN+rVV10", "program": "our DFT code", "energy_above_hull_meV_per_atom": 6, "magnetic_order": "none"}, "run_times": {"this_property": ["Our DFT code, r²SCAN+rVV10 single point with Bader charges (14 atoms, 96 k-points): 15 s on 16 vCPUs (Intel Xeon)."]}}